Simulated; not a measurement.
{"formula": "Rb2LiCuCl6", "space_group": "Fm-3m", "property": "refractive index and optical absorption", "method": {"name": "r²SCAN by independent particles, moved to HSE06's gap, without excitons, local fields, phonons or spin–orbit coupling", "program": "dft", "known_error": "We have no test on magnets, and in our tests on 54 other crystals with direct gaps over 1.2 eV, it missed the refractive index measured below the gap by 3% on average."}, "notes": ["HSE06 can hold up moments and open a false gap in a compound of more than divalent copper that is really a metal.", "The onsets share the error of HSE06's gap. In our tests on 44 magnetic insulators of 3d metals, HSE06 missed the measured gap, mostly an edge of absorption, by 0.7 eV on average, and was usually too wide.", "The remaining notes are on the crystal's structure and ground state.", "r²SCAN can choose the wrong magnetic order, or give one to a crystal that really has none."], "caution": "Some of these results are doubtful; see the notes after them.", "values": {"refractive_index_at_long_wavelengths": 2.23, "electronic_permittivity": 4.99, "refractive_index_at_589_nm": 2.1, "abbe_number": null, "onset_of_direct_absorption_at_1_per_μm_eV": 1.52, "onset_above_band_gap_eV": 0.27, "onset_of_direct_absorption_at_10_per_μm_eV": 1.71, "direct_absorption_at_589_nm_per_μm": 56, "efficiency_of_an_ideal_solar_cell_0.5_μm_thick_by_direct_absorption_percent": 24.7}, "structure": {"cell": {"a": 9.87}, "sites": [["Rb", "8c", 0.25, 0.25, 0.25], ["Li", "4a", 0, 0, 0], ["Cu", "4b", 0.5, 0.5, 0.5], ["Cl", "24e", 0.2609, 0, 0]], "relaxed_in": "r²SCAN", "starting_structure": "a calculated one from the Alexandria database"}, "ground_state": {"method": "r²SCAN", "program": "dft", "energy_above_hull_meV_per_atom": 30, "magnetic_order": "antiferromagnetic"}, "notes_on_the_results": {"notes": ["Every transition is moved up by 0.87 eV, which makes the least direct gap 1.36 eV, as in HSE06. The band gap in HSE06 is 1.25 eV, and without phonons nothing is absorbed between the two.", "The transition across r²SCAN's least direct gap is forbidden or nearly so: its Kane energy 2|p|²/m is under 0.01 eV. No transition at that point up to 3.0 eV higher has a mean Kane energy of 1 eV.", "The polarisations' onsets lie close together: their spread, from where one reaches 1 per μm to where all do, is 0.06 eV.", "Up to 8 eV, the mean ε₂, smoothed by 0.1 eV, has peaks of 12 at 2.0 eV and 4.0 at 3.9 eV.", "Light of 589 nm lies above the direct gap, so the index there is the real part of a complex one, which we haven't tested and which can change fast with the wavelength. The mean index doesn't rise from 656 nm to 486, where it is 3.40 and 0.71, so it has no Abbe number.", "Sunlight (AM1.5G) offers 37.7 mA/cm² above the band gap of 1.25 eV, of which a film 500 nm thick on a mirror, with no reflection at its front, absorbs 28.4 by direct transitions. With only the radiative loss of a perfect absorber with that gap, a film's efficiency would be 24.7%. That is as uncertain as the absorption near the edge.", "The shift exceeds the gap that it corrects, so the strength of the absorption near the edge is uncertain. Where that absorption is strong, the index is uncertain too, even at long wavelengths. In a magnet one shift for all transitions is crude, and those within an ion's own shell, which colour many such crystals, are missing. Its magnetic order, with its orbitals, has less symmetry than the given structure, and so adds to any difference between polarisations. Domains, or warmth, would average that part out.", "The order of its spins splits polarisations that the given structure makes alike, so the spread of the onsets is unsure, and the birefringence may owe something to that order.", "The remaining notes are on the crystal's structure and ground state.", "Without a U, the gap in r²SCAN of a compound with moments on an open d shell can be several times too narrow."]}, "run_times": {"this_property": ["HSE06 single point with band energies (20 atoms, 3×3×3 k-mesh, bands at 5 k-points, spin-polarised): 53 s on 16 vCPUs (Intel Xeon).", "r²SCAN single point with independent-particle optics (20 atoms, 96 k-points, 48-point k-mesh for the optics, 171 bands, k·p interpolation between the k-points, spin-polarised): 39 s on 16 vCPUs (Intel Xeon).", "r²SCAN single point with independent-particle optics (20 atoms, 96 k-points, 1 k-point for the optics, 25 empty bands, spin-polarised): 25 s on 16 vCPUs (Intel Xeon).", "Together these used 31 vCPU-minutes."]}}